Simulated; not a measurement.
{"formula": "Sr2InMoO6", "space_group": "P2_1/c", "property": "phonon spectrum", "method": {"name": "harmonic phonons by finite displacements in r²SCAN+U", "program": "The DFT code for the forces and phonopy 4.13 for the interpolation, with our own scripts for the force constants and sums", "known_error": "In our tests of r²SCAN on magnetic insulators, mostly with a U, the highest optical frequency at Γ, without any longitudinal shift, was typically 1% from the measured one and at worst 35% (17 crystals), and the entropy, which lacks the spins' part, up to 22% too low (4)."}, "notes": ["The force constants are from frozen waves at 8 distinct wavevectors, on a superlattice that is at least 11 Å across.", "The LO–TO splitting is from Born charges and ε∞ found by perturbation theory with PBEsol+U, on the crystal as relaxed in PBEsol+U, with a U of 4.38 eV on Mo, so the longitudinal modes and the highest frequency are less sure than the rest.", "The sums over the modes are given whether or not the crystal survives to each temperature, and leave out anharmonicity, thermal expansion and the spins' part.", "An instability between the calculated wavevectors could be missed, as could a weak one to a uniform strain.", "The Debye temperature is that of a Debye spectrum with the same mean frequency, and can lie far from the usual one, which rests on the sound waves.", "The dispersion's lines are in the reciprocal axes of the conventional cell, and run from Γ up to the wave that doubles the primitive cell. A point with * is interpolated, which is least sure for the lowest branches, and can make a real mode imaginary. At ζ = 0 the longitudinal modes have their shift for that direction.", "Wavevectors q are in the reciprocal axes of the conventional cell.", "The remaining notes are on the crystal's structure and ground state.", "The gap in r²SCAN+U may be too narrow, but a U on Mo or W can also open a gap in a crystal that is really a metal.", "r²SCAN+U can choose the wrong magnetic order, or give one to a crystal that really has none.", "A U can give moments to a compound with one d electron that really has none, as it does the metal SrVO₃, and VO₂, whose ions really pair."], "structure": {"cell": {"a": 5.694, "b": 5.74, "c": 9.883, "beta": 124.66}, "sites": [["Sr", "4e", 0.2557, 0.0318, 0.7513], ["In", "2a", 0, 0, 0], ["Mo", "2d", 0.5, 0, 0.5], ["O", "4e", 0.189, 0.0196, 0.2585], ["O", "4e", 0.2663, 0.6988, 0.0321], ["O", "4e", 0.3343, 0.2213, 0.0402]], "relaxed_in": "r²SCAN+U (U = 2.7 eV on Mo)", "starting_structure": "a calculated one from the Alexandria database"}, "values": {"has_imaginary_modes": false, "highest_frequency_cm-1": 784, "optical_frequencies_at_gamma_cm-1": [97, 99, 101, 109, 112, 114, 116, 126, 137, 137, 138, 140, 143, 149, 149, 153, 165, 172, 189, 200, 211, 218, 219, 225, 225, 239, 243, 250, 270, 274, 276, 290, 301, 315, 322, 324, 343, 353, 369, 380, 389, 392, 394, 421, 439, 533, 533, 541, 550, 552, 567, 569, 579, 583, 690, 767, 784], "frequencies_at_zone_boundary_cm-1": {"q = (0, 0, 1/2)": [65, 65, 67, 67, 106, 106, 113, 113, 117, 117, 127, 127, 130, 130, 147, 147, 161, 161, 168, 168, 184, 184, 205, 205, 209, 209, 224, 224, 240, 240, 266, 266, 275, 275, 293, 293, 329, 329, 339, 339, 372, 372, 390, 390, 408, 408, 426, 426, 534, 534, 544, 544, 563, 563, 581, 581, 700, 700, 779, 779], "q = (1/2, 1/2, 1/2)": [68, 68, 89, 89, 96, 96, 108, 108, 110, 110, 122, 122, 129, 129, 133, 133, 140, 140, 185, 185, 204, 204, 212, 212, 226, 226, 236, 236, 267, 267, 272, 272, 280, 280, 310, 310, 322, 322, 348, 348, 366, 366, 383, 383, 421, 421, 441, 441, 538, 538, 547, 547, 567, 567, 589, 589, 702, 702, 763, 763], "q = (1/2, 0, 0)": [71, 78, 85, 88, 92, 95, 105, 106, 107, 113, 117, 121, 148, 150, 153, 156, 172, 184, 185, 187, 190, 200, 204, 205, 208, 212, 221, 228, 228, 231, 267, 272, 274, 283, 299, 319, 324, 326, 337, 339, 340, 364, 368, 376, 426, 432, 438, 438, 476, 476, 500, 504, 570, 590, 601, 605, 739, 743, 773, 777], "q = (0, 1/2, 1/2)": [74, 74, 80, 80, 97, 97, 97, 97, 113, 113, 116, 116, 160, 160, 170, 170, 180, 180, 182, 182, 195, 195, 200, 200, 207, 207, 227, 227, 256, 256, 268, 268, 281, 281, 305, 305, 337, 337, 349, 349, 367, 367, 370, 370, 418, 418, 424, 424, 473, 473, 500, 500, 586, 586, 607, 607, 739, 739, 769, 769], "q = (1/2, 0, 1/2)": [80, 80, 86, 86, 94, 94, 105, 105, 108, 108, 130, 130, 134, 134, 153, 153, 166, 166, 184, 184, 186, 186, 198, 198, 221, 221, 228, 228, 246, 246, 261, 261, 273, 273, 313, 313, 331, 331, 337, 337, 351, 351, 377, 377, 430, 430, 441, 441, 492, 492, 544, 544, 559, 559, 591, 591, 736, 736, 773, 773], "q = (1/2, 1/2, 0)": [83, 83, 85, 85, 93, 93, 98, 98, 111, 111, 113, 113, 126, 126, 140, 140, 182, 182, 187, 187, 200, 200, 201, 201, 226, 226, 234, 234, 255, 255, 278, 278, 299, 299, 308, 308, 322, 322, 353, 353, 356, 356, 370, 370, 430, 430, 437, 437, 494, 494, 560, 560, 581, 581, 590, 590, 710, 710, 766, 766], "q = (0, 1/2, 0)": [86, 86, 87, 87, 88, 88, 101, 101, 105, 105, 128, 128, 137, 137, 164, 164, 171, 171, 178, 178, 185, 185, 204, 204, 214, 214, 243, 243, 249, 249, 269, 269, 289, 289, 301, 301, 326, 326, 360, 360, 367, 367, 375, 375, 409, 409, 433, 433, 493, 493, 544, 544, 557, 557, 599, 599, 732, 732, 767, 767]}, "dispersion_cm-1": {"(ζ, 0, 0)": {"ζ = 0": [0, 0, 0, 97, 99, 102, 109, 112, 114, 117, 126, 137, 137, 138, 140, 143, 149, 149, 158, 165, 172, 189, 204, 211, 219, 225, 225, 237, 239, 250, 266, 270, 276, 279, 290, 301, 319, 322, 325, 347, 368, 380, 389, 392, 394, 421, 435, 439, 533, 533, 541, 552, 555, 569, 574, 579, 690, 712, 767, 784], "ζ = 1/4*": [44, 57, 88, 93, 99, 100, 104, 106, 112, 117, 122, 135, 135, 140, 142, 153, 154, 162, 165, 171, 182, 197, 197, 215, 218, 222, 223, 232, 238, 253, 257, 263, 274, 284, 295, 302, 320, 324, 339, 342, 356, 365, 375, 386, 411, 430, 438, 441, 503, 506, 514, 533, 564, 581, 584, 595, 713, 727, 774, 781], "ζ = 1/2": [71, 78, 85, 88, 92, 95, 105, 106, 107, 113, 117, 121, 148, 150, 153, 156, 172, 184, 185, 187, 190, 200, 204, 205, 208, 212, 221, 228, 228, 231, 267, 272, 274, 283, 299, 319, 324, 326, 337, 339, 340, 364, 368, 376, 426, 432, 438, 438, 476, 476, 500, 504, 570, 590, 601, 605, 739, 743, 773, 777]}, "(0, ζ, 0)": {"ζ = 0": [0, 0, 0, 97, 99, 101, 112, 112, 114, 116, 127, 137, 137, 137, 141, 143, 149, 153, 153, 165, 172, 196, 200, 214, 218, 225, 225, 234, 243, 250, 262, 270, 274, 276, 290, 315, 315, 322, 343, 353, 369, 380, 385, 392, 394, 402, 421, 448, 533, 533, 541, 550, 556, 567, 579, 583, 690, 709, 767, 784], "ζ = 1/4*": [49, 51, 75, 89, 100, 101, 102, 109, 115, 118, 124, 132, 136, 139, 141, 145, 155, 165, 172, 173, 178, 191, 196, 213, 216, 229, 230, 241, 252, 259, 260, 273, 274, 282, 298, 299, 313, 342, 346, 353, 359, 378, 385, 390, 391, 407, 427, 443, 510, 512, 538, 549, 556, 564, 590, 595, 709, 719, 765, 781], "ζ = 1/2": [86, 86, 87, 87, 88, 88, 101, 101, 105, 105, 128, 128, 137, 137, 164, 164, 171, 171, 178, 178, 185, 185, 204, 204, 214, 214, 243, 243, 249, 249, 269, 269, 289, 289, 301, 301, 326, 326, 360, 360, 367, 367, 375, 375, 409, 409, 433, 433, 493, 493, 544, 544, 557, 557, 599, 599, 732, 732, 767, 767]}, "(0, 0, ζ)": {"ζ = 0": [0, 0, 0, 97, 99, 101, 109, 112, 114, 116, 126, 137, 137, 140, 143, 149, 149, 151, 155, 165, 172, 189, 203, 211, 219, 222, 225, 234, 239, 250, 262, 270, 276, 281, 290, 301, 322, 325, 334, 345, 368, 380, 389, 392, 394, 415, 421, 439, 533, 533, 541, 552, 558, 569, 579, 581, 690, 695, 767, 784], "ζ = 1/4*": [35, 36, 65, 88, 91, 105, 107, 107, 111, 123, 130, 133, 134, 143, 144, 150, 151, 158, 161, 168, 170, 189, 202, 210, 211, 220, 226, 227, 237, 254, 259, 269, 275, 278, 291, 297, 325, 330, 332, 344, 369, 377, 389, 391, 399, 417, 419, 435, 533, 534, 541, 550, 560, 567, 580, 582, 695, 698, 771, 783], "ζ = 1/2": [65, 65, 67, 67, 106, 106, 113, 113, 117, 117, 127, 127, 130, 130, 147, 147, 161, 161, 168, 168, 184, 184, 205, 205, 209, 209, 224, 224, 240, 240, 266, 266, 275, 275, 293, 293, 329, 329, 339, 339, 372, 372, 390, 390, 408, 408, 426, 426, 534, 534, 544, 544, 563, 563, 581, 581, 700, 700, 779, 779]}}, "density_of_states": {"bin_width_cm-1": 40, "percent_of_modes": [0, 3, 14, 10, 10, 9, 8, 6, 7, 6, 6, 1, 3, 3, 6, 1, 0, 2, 2, 3]}, "mean_frequency_cm-1": 304, "mean_frequency_by_element_cm-1": {"Sr": 131, "In": 184, "Mo": 261, "O": 389}, "debye_temperature_of_the_mean_frequency_K": 584, "widest_gap_cm-1": 78, "branch_groups": [{"branches": 48, "range_cm-1": [0, 448], "kinetic_energy_percent": {"O": 51, "Sr": 25, "In": 12, "Mo": 12}}, {"branches": 8, "range_cm-1": [473, 612], "kinetic_energy_percent": {"O": 96}}, {"branches": 2, "range_cm-1": [690, 743], "kinetic_energy_percent": {"O": 93}}, {"branches": 2, "range_cm-1": [763, 784], "kinetic_energy_percent": {"O": 99}}], "zero_point_energy_meV_per_atom": 56.6, "vibrational_free_energy_meV_per_atom": {"50 K": 56, "100 K": 54, "200 K": 43, "298 K": 23, "600 K": -75, "1000 K": -263}, "vibrational_entropy_J_per_K_mol_atoms": {"50 K": 1.6, "100 K": 6.2, "200 K": 15.6, "298 K": 23.0, "600 K": 38.6, "1000 K": 50.8}, "isochoric_heat_capacity_J_per_K_mol_atoms": {"50 K": 3.8, "100 K": 9.8, "200 K": 17.0, "298 K": 20.3, "600 K": 23.5, "1000 K": 24.4}, "isochoric_specific_heat_at_298_K_J_per_g_K": 0.422, "mean_on_site_force_constant_N_per_m": {"Sr": 108, "In": 279, "Mo": 490, "O": 175}, "rms_displacement_along_one_axis_at_298_K_Å": {"Sr": 0.087, "In": 0.061, "Mo": 0.057, "O": 0.091}, "rms_displacement_along_one_axis_at_0_K_Å": {"Sr": 0.041, "In": 0.031, "Mo": 0.03, "O": 0.06}, "rms_displacement_by_axis_at_298_K_Å": {"Sr": {"a": 0.084, "b": 0.09, "c": 0.086}, "In": {"a": 0.06, "b": 0.062, "c": 0.062}, "Mo": {"a": 0.056, "b": 0.058, "c": 0.057}, "O": {"a": 0.088, "b": 0.094, "c": 0.091}}}, "ground_state": {"method": "r²SCAN+U", "program": "dft", "energy_above_hull_meV_per_atom": 8, "magnetic_order": "ferromagnetic"}, "notes_on_the_results": {"notes": ["The optical frequencies at Γ are without the shift of the longitudinal modes, which takes none above the highest.", "The zone's boundary is listed only where a wave doubles the cell. The softest mode there has 46% of its kinetic energy on Sr, 23% on In, 16% on Mo and 15% on O, and moves the atoms mostly along b. Sr moves furthest.", "The forces are those of its calculated ferromagnetic order at 0 K."]}, "run_times": {"this_property": ["r²SCAN+U single point, 145 runs (spin-polarised): from 22 s (20 atoms, 96 k-points) to 3.4 min (40 atoms, 48 k-points) on 16 vCPUs (AMD EPYC), summing to 3.2 h.", "PBEsol+U single point, 4 runs (20 atoms, spin-polarised): from 9 s (24 k-points, light settings) to 16 s (36 k-points) on 4 vCPUs (AMD EPYC), summing to 51 s.", "PBEsol+U single point (20 atoms, 150 k-points, spin-polarised): 16 s on 16 vCPUs (AMD EPYC).", "PBEsol+U search for the lowest filling of the orbitals, 2 runs (20 atoms, 12 k-points, spin-polarised, light settings): 11 s to 2.0 min each on 4 vCPUs (AMD EPYC).", "PBEsol+U relaxation (20 atoms, 36 k-points, spin-polarised, 7 steps): 17 s on 16 vCPUs (AMD EPYC).", "PBEsol+U single point with band energies, 3 runs (20 atoms, 150 k-points, spin-polarised): from 14 s (bands at 10 k-points) to 30 s (bands at 97 k-points) on 16 vCPUs (AMD EPYC), summing to 61 s.", "PBEsol+U DFPT permittivity and Born charges with their ground state (20 atoms, 96 k-points, further k-points of its own for the field's response, spin-polarised): 1.9 min on 16 vCPUs (AMD EPYC).", "phonopy, phonon spectrum and thermal properties from given force constants (20 atoms): 7 s on 4 vCPUs (AMD EPYC).", "phonopy, phonon density of states from given force constants (20 atoms): 4 s on 4 vCPUs (AMD EPYC).", "phonopy, phonon dispersion from given force constants (20 atoms): 2 s on 4 vCPUs (AMD EPYC).", "Together these used 52 vCPU-hours."]}}